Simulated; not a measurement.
{"material": "amorphous ZrO₂", "defect": "Se in place of O", "method": "These results are calculated by density functional theory, in the hybrid HSE06 unless a key names another functional. The film is modelled by 6 periodic cells, with no surface, which were chosen from 12 for a low energy and a wide gap. First the learned potential PET-MAD-S 1.6 quenched them from the melt at about 70 K/ps, with springs to keep hot anions from pairing. r²SCAN then aged each by keeping whichever of over 100 local disturbances lowered it, and r²SCAN+rVV10 relaxed it to zero stress. Plain r²SCAN then relaxed its atoms once more. Each site is a random O atom of a cell. The film only relaxes about the defect, and isn't melted or annealed with it, so an impurity that was there during growth may be bonded otherwise. Our plane-wave PAW DFT code relaxed each charge at fixed volume and spin, first in r²SCAN (500 eV) from distorted starts and from the neighbouring charges' structures, and then in HSE06 (450 eV) from the best of those, at Γ. Spin–orbit coupling and zero-point motion are left out. Charged cells have Kumagai and Oba's correction, and vertical levels that of Gake et al., both in our own code, with the film's dielectric constants from perturbation theory in r²SCAN, at Γ in one to three of its cells.", "known_error": "In our tests, mostly on vacancies, H and main-group guests in oxides and nitrides, a site's thermodynamic level in HSE06 moved by 0.05 eV in VASP at the same structures (root mean square), by 0.2 in a cell four times as large, and by 0.2 with 60% more starts, which moved a mean of six sites by 0.1. Most hardly moved, and a few by 1 eV or more. Those starts moved HSE06's vertical levels by 0.4 eV, and formation energies in both HSE06 and r²SCAN by 0.2, apart from two sites in Si₃N₄. Where we compared them, HSE06's gaps of such cells lay from about 1.5 eV under measured ones (SiO₂ and AlN) to about 1 over (Nb₂O₅), so whether a level near an edge is in a real film's gap isn't settled.", "check_against_measurements": "In HSE06, eleven vertical levels in amorphous oxides were 0.9 eV from measured absorption, photoemission and detrapping energies (root mean square), which misses our bar of 0.6, though an absorption also has the attraction that these leave out. The error in a change was 1.2 eV, against 2.1 for predicting none. HSE06's thermodynamic levels in two silicate glasses failed against redox potentials in melts: under 80% of pairs were in order, and changes were worse than predicting none. A melt compensates each charge and these cells don't, and the errors follow the defect's charge, by about 1 eV for each unit.", "definitions": "A level is the Fermi level at which two relaxed charges are equal in energy, whatever barrier lies between them. A vertical level keeps the atoms of its first charge, and has no attraction between electron and hole. Each method's edges are its own highest filled and lowest empty levels of the same cell with nothing added. They can be tail states, and they and the film's own traps can lie on the miscoordinated atoms that a fast quench leaves. U is the level at which a charge gains an electron less that at which it loses one. It is given only at sites where every carrier is on or beside the defect, so its mean needn't be the difference of the mean levels. A carrier counts as spread if under about half of it lies in a sphere of 15 atoms' volume. So small a cell can't hold a shallow, hydrogen-like state. A state with no unpaired electron is spin-restricted. Each method has its own state of each charge, which is the lowest that it found, except that one with a spread carrier has to be 0.7 eV lower to count, and one with a carrier trapped elsewhere 0.5 eV. Charges that weren't tried can be lower, as the film itself can trap further carriers. A bond is any contact within 0.45 Å of the covalent radii's sum that no third atom bridges at over 80°. Formation energies have the Fermi level at the method's own valence edge, and exchange atoms with trigonal Se and O₂ molecules. They leave out what the glass itself gained, where undoing the defect shows a gain. An atom's spin or share is that in its Voronoi cell.", "charges_tried": ["+2", "+1", "0", "−1"], "site": "1 of 6", "place_angstrom": [9.94, 6.13, 0.72], "bonds_of_the_O_that_was_there_in_r2scan": "Zr at 2.08, Zr at 2.11, Zr at 2.24 Å", "the_host_cells_atoms_by_number_of_bonds_in_r2scan": {"O": {"2": 1, "3": 48, "4": 23}, "Zr": {"5": 1, "6": 12, "7": 23}}, "structure_before_relaxing_made_from_the_r2scan_host": {"lattice_angstrom": [[10.781, -0.243, 0.271], [-0.239, 11.402, 0.036], [0.272, 0.034, 10.858]], "positions_angstrom": {"O1": [11.08, 0.84, 10.55], "O2": [0.97, 1.37, 7.25], "O3": [10.12, 6.13, 8.56], "O4": [5.57, 4.63, 1.1], "O5": [1.54, 9.35, 1.35], "O6": [9.0, 8.12, 9.72], "O7": [5.75, 11.24, 7.45], "O8": [2.54, 5.81, 5.42], "O9": [10.01, 3.56, 1.99], "O10": [0.52, 10.02, 9.43], "O11": [8.1, 4.27, 5.64], "O12": [11.04, 8.69, 3.85], "O13": [5.45, 4.95, 3.89], "O14": [10.36, 9.97, 7.36], "O15": [4.99, 7.62, 0.93], "O16": [-0.52, 7.84, 6.15], "O17": [5.62, 1.86, 1.36], "O18": [8.41, 4.07, 10.84], "O19": [6.07, 11.73, 3.92], "O20": [2.15, 5.17, 8.2], "O21": [10.06, 2.67, 4.63], "O22": [7.68, 6.67, 6.72], "O23": [0.89, 3.88, 10.21], "O24": [4.41, 1.62, 6.08], "O25": [2.54, 5.73, 0.32], "O26": [3.29, 10.88, 4.7], "O27": [9.12, -0.2, 4.6], "O28": [1.23, 0.35, 2.14], "O29": [2.76, -0.11, 10.47], "O30": [3.28, 3.02, 0.6], "O31": [5.83, 7.79, 3.59], "O32": [5.27, 1.02, 9.83], "O33": [-0.43, 5.56, 4.37], "O34": [0.93, 6.89, 2.11], "O35": [8.14, 5.87, 2.97], "O36": [4.39, 6.22, 8.71], "O37": [1.71, 8.08, 8.19], "O38": [9.53, 9.22, 1.45], "O39": [6.79, 6.54, 9.44], "O40": [3.18, 8.34, 5.77], "O41": [7.19, 1.91, 5.92], "O42": [7.02, 2.24, 8.62], "O43": [8.09, 4.61, 8.17], "O44": [1.83, 4.36, 2.76], "O45": [7.95, 9.43, 6.35], "O46": [5.34, 3.95, 9.29], "O47": [3.11, 2.7, 8.68], "O48": [8.62, 0.52, 7.54], "O49": [9.14, 12.41, 2.06], "O50": [3.34, 8.42, 10.37], "O51": [5.46, 3.86, 6.73], "O52": [7.6, 7.27, 0.99], "O53": [1.35, 13.51, 4.16], "O54": [4.26, 8.84, 8.1], "O55": [7.71, 1.47, 0.09], "O56": [8.6, 8.17, 4.15], "O57": [2.2, 3.26, 6.22], "O58": [4.01, -0.4, 2.04], "O59": [6.9, -1.09, 1.78], "O60": [2.76, 11.06, 7.49], "O61": [4.19, 2.66, 3.62], "O62": [8.66, 10.75, 9.94], "O63": [9.89, 2.33, 8.91], "O64": [3.8, 6.16, 2.57], "O65": [6.35, 9.64, 9.93], "O66": [5.17, 6.74, 6.21], "O67": [7.3, 2.79, 3.3], "O68": [0.91, -0.24, 4.74], "O69": [3.38, 8.62, 3.16], "O70": [10.54, 3.9, 6.92], "O71": [5.75, 9.67, 5.21], "Zr72": [6.19, 6.28, 2.16], "Zr73": [4.95, 2.17, 7.93], "Zr74": [7.76, 9.18, 0.33], "Zr75": [7.16, 0.15, 9.12], "Zr76": [3.02, 6.83, 7.28], "Zr77": [8.75, 6.02, 10.06], "Zr78": [9.77, 7.43, 2.54], "Zr79": [0.27, 10.77, 0.55], "Zr80": [10.62, 0.96, 3.77], "Zr81": [2.57, 9.82, 9.11], "Zr82": [2.13, -1.22, 3.24], "Zr83": [5.73, 3.05, 4.8], "Zr84": [5.13, 9.99, 3.16], "Zr85": [10.4, 0.12, 8.64], "Zr86": [6.22, 5.5, 7.68], "Zr87": [3.86, 4.08, 2.33], "Zr88": [1.07, 3.33, 8.03], "Zr89": [9.64, 2.4, 0.26], "Zr90": [5.27, 7.92, 9.79], "Zr91": [7.38, -0.11, 5.74], "Zr92": [3.96, 6.89, 4.46], "Zr93": [7.01, 7.96, 5.35], "Zr94": [8.51, 2.8, 7.26], "Zr95": [2.76, 7.63, 1.37], "Zr96": [10.51, 8.19, 8.39], "Zr97": [3.4, 4.5, 9.7], "Zr98": [1.14, 4.1, 4.72], "Zr99": [0.68, 5.1, 1.08], "Zr100": [4.07, 1.07, 11.47], "Zr101": [4.12, 10.05, 6.43], "Zr102": [8.82, 4.11, 3.72], "Zr103": [6.63, 3.13, 10.69], "Zr104": [2.4, 1.22, 5.74], "Zr105": [7.3, 1.0, 2.21], "Zr106": [9.49, 5.68, 6.56], "Zr107": [9.9, 9.42, 5.4], "Se108": [9.94, 6.13, 0.72]}}, "gap_in_hse06_ev": 5.28, "gap_in_r2scan_ev": 4.11, "levels": [{"charges": "+2/+1", "above_valence_edge_in_hse06_ev": 2.8, "below_conduction_edge_in_hse06_ev": 2.48, "above_valence_edge_in_r2scan_ev": 1.87}, {"charges": "+1/0", "above_valence_edge_in_hse06_ev": 2.03, "below_conduction_edge_in_hse06_ev": 3.25, "above_valence_edge_in_r2scan_ev": 1.3}, {"charges": "0/−1", "above_valence_edge_in_hse06_ev": 4.55, "below_conduction_edge_in_hse06_ev": 0.73, "above_valence_edge_in_r2scan_ev": 3.7, "notes_on_hse06": ["Here the spin changes on the atoms beside the Se, and hardly on the Se itself."]}, {"charges": "+2/0", "above_valence_edge_in_hse06_ev": 2.42, "below_conduction_edge_in_hse06_ev": 2.86, "above_valence_edge_in_r2scan_ev": 1.59}], "vertical_levels": [{"from_charge": "+1", "to_charge": "+2", "above_valence_edge_in_hse06_ev": 0.68, "below_conduction_edge_in_hse06_ev": 4.6}, {"from_charge": "+1", "to_charge": "0", "above_valence_edge_in_hse06_ev": 3.41, "below_conduction_edge_in_hse06_ev": 1.87}, {"from_charge": "0", "to_charge": "+1", "above_valence_edge_in_hse06_ev": 0.88, "below_conduction_edge_in_hse06_ev": 4.4}, {"from_charge": "−1", "to_charge": "0", "above_valence_edge_in_hse06_ev": 3.52, "below_conduction_edge_in_hse06_ev": 1.76}], "u_by_charge_in_hse06_ev": {"+1": -0.77, "0": 2.52}, "states_in_hse06": [{"charge": "+2", "unpaired_electrons": 0, "carriers": "on or beside the defect", "lowest_of_the_charges_tried_at_fermi_levels": "below 2.42 eV", "formation_energy_in_r2scan_ev": 0.73, "correction_included_in_hse06_ev": 0.57, "bonds_of_the_added_Se": "O at 2.10, O at 2.12 Å", "new_bonds_between_anions": ["O6–Se108 at 2.12 Å", "O34–Se108 at 2.09 Å"], "unpaired_electrons_tried_in_either_method": [0, 2], "starts": {"HSE06": 3, "r²SCAN": 16}, "largest_force_ev_per_angstrom": 0.032, "relaxed_positions_of_atoms_that_moved_over_0.15_angstrom": {"O1": [10.91, 0.77, 10.64], "O6": [9.33, 7.98, 10.06], "O9": [10.06, 3.77, 1.88], "O12": [11.15, 8.53, 4.05], "O21": [10.18, 2.79, 4.48], "O22": [7.64, 6.59, 6.56], "O23": [0.95, 3.75, 10.19], "O30": [3.1, 3.1, 0.68], "O33": [-0.44, 5.74, 4.27], "O34": [0.86, 6.59, 1.84], "O38": [9.32, 9.73, 1.5], "O39": [6.82, 6.72, 9.17], "O44": [2.01, 4.26, 2.89], "O49": [9.04, 12.72, 2.2], "O52": [7.41, 7.18, 0.78], "O62": [8.58, 10.59, 9.82], "Zr77": [8.53, 5.96, 9.91], "Zr78": [9.96, 7.05, 3.26], "Zr87": [4.08, 4.0, 2.39], "Zr99": [1.13, 4.63, 1.14], "Se108": [10.42, 7.04, 0.56]}}, {"charge": "+1", "unpaired_electrons": 1, "carriers": "on or beside the defect", "formation_energy_in_r2scan_ev": 2.6, "correction_included_in_hse06_ev": 0.21, "bonds_of_the_added_Se": "Zr at 2.70, Zr at 2.74, Zr at 2.87 Å", "atoms_with_most_spin": [{"atom": "Se108", "spin": 0.47}, {"atom": "O34", "spin": 0.32, "from_the_added_atom_angstrom": 2.4, "bonds": "Zr at 2.13, Zr at 2.13, Zr at 2.15 Å"}], "unpaired_electrons_tried_in_either_method": [1], "starts": {"HSE06": 3, "r²SCAN": 12}, "largest_force_ev_per_angstrom": 0.013, "relaxed_positions_of_atoms_that_moved_over_0.15_angstrom": {"O1": [10.96, 0.79, 10.64], "O9": [10.03, 3.73, 1.92], "O12": [11.16, 8.57, 4.08], "O21": [10.17, 2.8, 4.49], "O25": [2.69, 5.69, 0.32], "O33": [-0.45, 5.75, 4.29], "O34": [1.1, 6.65, 2.21], "O38": [9.38, 9.57, 1.45], "O39": [6.7, 6.6, 9.25], "O44": [1.99, 4.24, 2.85], "O49": [9.09, 12.64, 2.18], "O52": [7.49, 7.13, 0.79], "Zr77": [8.51, 6.01, 9.89], "Zr78": [10.01, 7.07, 3.25], "Zr87": [4.03, 4.03, 2.35], "Zr99": [1.01, 4.8, 1.16], "Se108": [10.52, 6.78, 0.57]}}, {"charge": "0", "unpaired_electrons": 0, "lowest_of_the_charges_tried_at_fermi_levels": "above 2.42 eV and below 4.55 eV", "formation_energy_in_r2scan_ev": 3.9, "bonds_of_the_added_Se": "Zr at 2.62, Zr at 2.70, Zr at 2.73, Zr at 3.24 Å", "unpaired_electrons_tried_in_either_method": [0], "starts": {"HSE06": 2, "r²SCAN": 10}, "largest_force_ev_per_angstrom": 0.017, "relaxed_positions_of_atoms_that_moved_over_0.15_angstrom": {"O6": [8.79, 8.16, 9.54], "O9": [10.02, 3.72, 1.93], "O12": [11.18, 8.61, 4.08], "O21": [10.16, 2.8, 4.48], "O23": [1.01, 3.81, 10.26], "O25": [2.71, 5.66, 0.36], "O33": [-0.47, 5.74, 4.27], "O34": [1.24, 6.66, 2.41], "O38": [9.38, 9.56, 1.43], "O39": [6.66, 6.58, 9.27], "O44": [1.99, 4.22, 2.84], "O49": [9.12, 12.62, 2.16], "O52": [7.43, 7.17, 0.76], "Zr77": [8.53, 6.03, 9.88], "Zr78": [10.12, 7.09, 3.19], "Zr87": [4.02, 4.04, 2.34], "Zr99": [0.97, 4.9, 1.19], "Se108": [10.4, 6.69, 0.5]}}, {"charge": "−1", "unpaired_electrons": 1, "carriers": "on or beside the defect", "lowest_of_the_charges_tried_at_fermi_levels": "above 4.55 eV", "formation_energy_in_r2scan_ev": 7.6, "correction_included_in_hse06_ev": -0.07, "bonds_of_the_added_Se": "Zr at 2.60, Zr at 2.71, Zr at 2.73, Zr at 3.14 Å", "atoms_with_most_spin": [{"atom": "Zr78", "spin": 0.32, "from_the_added_atom_angstrom": 2.7, "bonds": "O at 2.06, O at 2.12, O at 2.14, O at 2.18, O at 2.34, Se at 2.73 Å"}, {"atom": "Zr99", "spin": 0.27, "from_the_added_atom_angstrom": 2.6, "bonds": "O at 2.04, O at 2.08, O at 2.12, O at 2.15, O at 2.23, Se at 2.60 Å"}], "unpaired_electrons_tried_in_either_method": [1], "starts": {"HSE06": 1, "r²SCAN": 9}, "largest_force_ev_per_angstrom": 0.019, "relaxed_positions_of_atoms_that_moved_over_0.15_angstrom": {"O6": [8.76, 8.17, 9.52], "O12": [11.21, 8.61, 4.1], "O21": [10.17, 2.78, 4.5], "O25": [2.69, 5.65, 0.41], "O33": [-0.45, 5.72, 4.35], "O34": [1.3, 6.73, 2.45], "O38": [9.39, 9.55, 1.42], "O39": [6.66, 6.58, 9.28], "O44": [1.97, 4.24, 2.87], "O52": [7.44, 7.17, 0.76], "Zr77": [8.52, 6.03, 9.89], "Zr78": [10.14, 7.05, 3.12], "Zr99": [0.87, 4.98, 1.27], "Se108": [10.44, 6.76, 0.43]}}]}